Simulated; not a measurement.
{"formula": "ZnInGaO4", "space_group": "R3m", "property": "point defect", "of": {"defect": "Pt on In's site"}, "method": {"name": "r²SCAN supercell at one k-point, searched from several starting structures in PBEsol, corrected for its size, and set against HSE06's band edges, with the energies of the states that are stable or nearly so from a larger supercell of 175 atoms", "program": "VASP 6.6.1, with our DFT code for the band edges and the permittivity, and pydefect 0.10.1 for the correction", "known_error": "Twenty-nine levels of Ti to Cu, nearly all in tetrahedral semiconductors, were 0.2 eV from measured ones on average, but both in gaps of over 3.5 eV were 0.8 too high; formation energies were 0.5 eV off for Schottky and Frenkel pairs, nearly all in halides, and a like calculation of neutral oxygen vacancies was 0.8 eV off; those tests had no larger supercell and no 4d or 5d guest."}, "notes": ["Charges from +3 to −1 were calculated, in a supercell of 63 atoms whose images lie 9.9 Å apart. There, at one mean-value k-point, away from Γ, VASP relaxed 25 defect structures with PBEsol, and then, with r²SCAN, the best at each charge that the defect held. A relaxation stops, often at its first step in the second functional, once it is predicted to gain under 4 meV more in the first or 8 meV in the second, and that gain is counted. One that runs out of steps may have up to 50 meV left. The size correction (after Kumagai and Oba) uses a static permittivity of 9.4 to 13.0 by axis.", "Where Pt has a partly filled d or f shell, its levels are less sure, since r²SCAN misplaces such a shell.", "Each charge's spin was chosen at a k-point that splits degenerate levels, and in PBEsol unless another came close there, so a higher one may be the true one. Only the nearest neighbours are listed, so longer bonds may be left out. HSE06 often makes so wide a gap too narrow, by a few tenths of an eV or, in the widest, by over 2 eV, so levels may lie further from one edge or both than is given, and one just inside the true gap may be missed. The edges' error also passes into the formation energies of charged states, and of those with a shallow or localised carrier.", "Spin–orbit coupling is left out, though it is strong in the 5d shell of Pt, so any level or spin that involves that shell is less sure.", "The remaining notes are on the crystal's structure and ground state.", "The gap of an oxide of Zn, Cd, In or tetravalent Sn in r²SCAN is often half the real one."], "caution": "Some of these results are doubtful; see the notes after them.", "structure": {"cell": {"a": 3.311, "c": 25.764}, "sites": [["Zn", "3a", 0, 0, 0], ["In", "3a", 0, 0, 0.2157], ["Ga", "3a", 0, 0, 0.4316], ["O", "3a", 0, 0, 0.0977], ["O", "3a", 0, 0, 0.3553], ["O", "3a", 0, 0, 0.5074], ["O", "3a", 0, 0, 0.9235]], "relaxed_in": "r²SCAN", "starting_structure": "a calculated one from the Materials Project"}, "values": {"host_band_gap_eV": 3.01, "stable_charges": [1, 0], "further_charges_may_be_stable": true, "transition_levels": [{"charges": "+1/0", "above_valence_band_eV": 2.64, "below_conduction_band_eV": 0.37, "kind": "electron localised at the defect"}], "formation_energy_with_fermi_level_at_valence_band_top_eV": {"+1": -1.64, "0": 1.0, "-1": 4.97}, "formation_energy_with_fermi_level_in_mid_gap_eV": -0.14, "growth_for_these_energies": {"favours_the_defect": "most", "chemical_potentials_from_elements_at_0_K_eV": {"Pt": 0.0, "In": -2.75}, "in_equilibrium_with": ["the phases into which the crystal would decompose, in its place", "elemental Pt", "solid In₂O₃ from the Materials Project", "solid Pt₂In₂O₇ from the Materials Project"]}, "unpaired_electrons": {"+1": 0, "0": 1}, "capture_of_a_carrier": {"charge_before": 0, "captures": "hole", "zero_phonon_line_eV": 2.64, "relaxation_energy_eV": 1.27, "mean_phonon_energy_meV": 48, "huang_rhys_factor": 26.2, "classical_barrier_to_nonradiative_capture_eV": 0.37, "emission_peak_if_radiative_eV": 1.38, "emission_width_at_300_K_eV": 0.68}}, "ground_state": {"method": "r²SCAN", "program": "our DFT code", "energy_above_hull_meV_per_atom": 22, "magnetic_order": "none"}, "notes_on_the_results": {"notes": ["Aligned by the mean electrostatic potential, HSE06's valence-band top lies 0.96 eV below r²SCAN's, and its conduction-band bottom 0.29 eV above r²SCAN's, whose gap is 1.76 eV with the supercell's settings. Unless it is said below, a deep level stays put while those edges move, so its depth changes by that edge's shift.", "With r²SCAN, VASP also relaxed the states that are stable or nearly so in a larger supercell, of 175 atoms whose images lie 12.8 Å apart, and corrected them likewise. That changed their energies by −0.04 eV at +1 and +0.01 eV at 0 with the electron trapped. The results include those changes, while the structures, the relaxation that follows a capture and any other state's energy are the first cell's. Counting from the valence-band top, the first cell alone gave (+1/0) at 2.59 eV.", "At the level (+1/0) the electron is localised on a single Pt (one with 6 O neighbours). Its energy is taken from the orbital that it fills, in the distorted cell with that orbital empty, since r²SCAN would spread it out, and moves with the conduction-band bottom from r²SCAN to HSE06. It isn't known whether the defect can turn negative, since no starting structure put a second electron into the first one's distortion.", "At a charge of +1, it has 6 O at 2.05 Å, where In had 6 O at 2.19 Å. At a charge of 0 the defect has the localised electron. 54% of its orbital is on one Pt, with 30% in all on two O nearby. The Pt's 6 bonds to O, of 2.05 Å, lengthen by between 0.01 and 0.25 Å.", "These energies put the crystal 22 meV per atom above its competing phases of other formulas, which is within the functional's error, so it is taken as level with them, which narrows the chemical potentials' range or fixes them.", "At a charge of 0 the defect can capture a hole from the valence-band top, which frees 2.64 eV. The atoms then move, by 2.1 amu^½ Å in mass-weighted distance, and give 1.27 eV to phonons, so the emission peaks at 1.38 eV. Of that relaxation, 0.31 eV is the correction for the cell's size, mostly for the ions' polarisation beyond it. The motion and its forces are only those within the cell. By the forces that set off that motion, the phonons' mean energy is 48 meV, and so the Huang–Rhys factor is 26. That makes the band 0.58 eV wide at half its height in the cold, and 0.68 eV at 300 K. The two states' parabolas cross 0.37 eV up, which is the classical barrier to capture without light. Any error in HSE06's gap passes into these energies. Stiff modes rule the phonons' mean energy, so the Huang–Rhys factor is a lower bound. This isn't the light of a transition within Pt's own d or f shells, which wasn't calculated. The hole is taken from its band's edge, though by this method it first traps itself in this crystal, by perhaps 0.25 eV, which would lower the zero-phonon line by as much. In our tests in GaN, this method's emission peaks were 0.15 to 0.9 eV too low.", "With the Fermi level at the valence-band top, the formation energy is 0.70 eV at a charge of +3. By these runs that charge is never stable, and in a larger cell the defect may not keep it.", "O₂ is taken as no richer than at 1000 K and 1 bar, and all else is at 0 K. With the Fermi level less than 1.64 eV above the valence-band top its energy is below zero, so it would form until it had pushed the Fermi level back.", "The functionals r²SCAN and HSE06 agree that this defect can turn positive (a donor level), and that it is stable at a charge of +1 and 0. A level counts here however deep it is, and needn't dope the crystal. Further charges may be stable in each. No level has a value in two of them. These results aren't independent: the hybrid starts from r²SCAN's structures and spins and tries no other charge, and r²SCAN takes HSE06's band edges. The defect wasn't calculated in DD-RSH-CAM.", "Across a series of dopants on In's site in this crystal, r²SCAN, HSE06 and DD-RSH-CAM only partly agree on the trend of the levels that all three give as values. Among 10 dopants, 23 pairs of those levels have the same charges and lie at least 5% of the gap apart in some functional, and all three put 18 of these pairs in the same order. That leaves out any level that one of them doesn't settle, on which they may agree less. On whether a dopant can turn positive, negative, both or neither anywhere in the gap, they agree for 10 of the 11 whose stable charges all three give."]}, "run_times": {"this_property": ["Our DFT code, r²SCAN single point (7 atoms, 121 k-points): 4 s on 4 vCPUs (AMD EPYC).", "Our DFT code, HSE06 single point with band energies (7 atoms, 121 k-points, bands at 3 k-points): 31 s on 16 vCPUs (AMD EPYC).", "Our DFT code, r²SCAN single point with band energies (7 atoms, 432 k-points, bands at 4 k-points): 5 s on 4 vCPUs (AMD EPYC).", "Our DFT code, r²SCAN DFPT Γ-point phonons, permittivity and Born charges with their ground state (7 atoms, 256 k-points, further k-points of its own for the field's response): 15 s on 16 vCPUs (AMD EPYC).", "pydefect, finite-size charge corrections, 30 runs: 2 to 7 s each on 4 vCPUs, summing to 77 s.", "Its runs, timed or not, include those on the perfect crystal, and any on an element, but not those behind its hull of competing phases."]}}